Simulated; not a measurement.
{"material": "monolayer SnS on Rh(100)", "family": "contacts to monolayer semiconductors", "design": {"channel": "SnS", "contact": "Rh", "face": "(100)"}, "system": "monolayer SnS on Rh(100)", "channel": "SnS", "contact": "Rh", "contact_structure": "fcc", "contact_face": "(100)", "method": "One unstrained sheet on a slab of the contact, relaxed in r²SCAN+rVV10 by our DFT code, with 0.1 eV of Gaussian smearing, from a structure that the learned potential PET-MAD had chosen and relaxed. The free sheet's HSE06 band edges, with spin–orbit shifts from r²SCAN in VASP, are placed by the electrostatic potential at the sheet's innermost atoms. The values are the cells' weighted mean.", "check_against_measurements": {"summary": "Against published spectra of 18 monolayers on clean conductors (such as those of Bruix et al.), hole barriers were 0.20 eV off (root mean square, and 0.64 at worst), and the change from one channel to another 0.13 eV off, while three monolayer transistors' electron barriers (Xing et al. and Liu et al.) were 0.16 to 0.63 eV under the calculated ones. The change from one contact to another is much less sure: in those spectra it was 0.23 eV off, no better than predicting no change (0.20), and in devices, mostly of thicker flakes that were calculated as one sheet, it was 0.34 eV off against 0.42, a gain that rests on one laboratory's series, with only 5 of 14 large calculated changes measured at half their size or more. One more measured contact gave no result, as its relaxation didn't settle. A later comparison, with one spectrum each of MoSSe, WSSe, PtTe₂, phosphorene, arsenene and PbI₂ (such as that of Sakano et al.), was worse: their hole barriers were 0.38 eV off (0.73 for phosphorene), and a change of channel 0.41 eV, against 0.73 for predicting none. Beyond those, only the dichalcogenides of Mo and W, PtSe₂, InSe and GaSe were compared. The other properties, the metallic compounds and most of the other contacts weren't.", "properties": {"electron barrier": {"bar": "missed, with an error of 0.23 eV in a change of contact in spectra, against 0.20 for predicting no change, though it met the bar in devices and, over all the spectra, for a change of channel", "least_change_taken_as_resolved": "0.45 eV"}, "hole barrier": {"bar": "missed, with an error of 0.23 eV in a change of contact in spectra, against 0.20 for predicting no change, though it met the bar in devices and, over all the spectra, for a change of channel", "least_change_taken_as_resolved": "0.45 eV"}}, "failed": {"a barrier's change between two contacts, against spectra": "an error in a change of 0.23 eV, against a bar of 0.40 and 0.20 for predicting no change, though it beat that against devices"}}, "limits": "This is an ideal, clean and static contact to an undoped sheet, unlike a metal that is evaporated straight onto one. The free sheet's edges are moved rigidly, which leaves out the contact's screening of the gap and the mixing of their states. Barriers read from transistors can be far lower. Only pure Fe, Co and Ni have spin, and no charge density wave is looked for, though a contact's free top layer can relax into one. The sheet can shift one thin slab's work function by up to about 0.3 eV.", "caution": "Some of these results are doubtful; see the notes after them.", "definitions": "The electron barrier is the sheet's conduction edge less the Fermi level, and the hole barrier the Fermi level less its valence edge. The spacing is between the two facing planes of atoms. The work of separation parts the two without letting either relax.", "free_sheet": {"structure": "puckered", "lattice_A": [3.959, 4.351], "ionisation_energy_eV": 5.134, "electron_affinity_eV": 2.996}, "values": {"electron_barrier_eV": 0.576, "hole_barrier_eV": 1.562, "work_function_of_slab_underside_eV": 5.201, "vacuum_level_change_on_adding_sheet_eV": -1.421, "rigid_work_of_separation_J_per_m2": 2.711, "spacing_between_outer_planes_A": 2.011}, "cells": [{"contact_thickness": "5 planes", "contact_strains": [0.0232, -0.0219], "area_A2": 86.13, "weight": 0.5, "values": {"electron_barrier_eV": 0.58, "hole_barrier_eV": 1.557, "work_function_of_slab_underside_eV": 5.211, "vacuum_level_change_on_adding_sheet_eV": -1.448, "rigid_work_of_separation_J_per_m2": 2.881, "spacing_between_outer_planes_A": 1.974}, "largest_force_eV_per_A": 0.016, "structure_from_learned_potential": {"cell_A": [[3.959, 4.351, 0.0], [-11.878, 8.701, 0.0], [0.0, 0.0, 26.908]], "symbols": ["Sn", "Sn", "S", "S", "Sn", "Sn", "S", "S", "Sn", "Sn", "S", "S", "Sn", "Sn", "S", "S", "Sn", "Sn", "S", "S", "Rh", "Rh", "Rh", "Rh", "Rh", "Rh", "Rh", "Rh", "Rh", "Rh", "Rh", "Rh", "Rh", "Rh", "Rh", "Rh", "Rh", "Rh", "Rh", "Rh", "Rh", "Rh", "Rh", "Rh", "Rh", "Rh", "Rh", "Rh", "Rh", "Rh", "Rh", "Rh", "Rh", "Rh", "Rh", "Rh", "Rh", "Rh", "Rh", "Rh", "Rh", "Rh", "Rh", "Rh", "Rh", "Rh", "Rh", "Rh", "Rh", "Rh", "Rh", "Rh", "Rh", "Rh", "Rh", "Rh", "Rh", "Rh", "Rh", "Rh"], "positions_A": [[-5.061, 12.731, 16.873], [-2.516, 14.392, 19.548], [-4.614, 12.891, 19.476], [-2.737, 14.944, 17.011], [-0.602, 7.957, 16.815], [1.335, 10.268, 19.297], [-0.657, 8.528, 19.275], [1.406, 10.434, 16.622], [-0.977, 12.516, 16.343], [1.258, 14.644, 19.161], [-0.968, 12.29, 18.828], [0.938, 14.637, 16.586], [2.815, 3.32, 16.592], [5.352, 6.027, 19.908], [3.021, 3.641, 19.176], [4.936, 5.811, 17.41], [3.406, 8.141, 16.503], [5.394, 10.016, 19.653], [3.351, 8.516, 19.043], [5.39, 10.728, 17.15], [1.381, 5.096, 15.25], [0.674, 2.563, 14.453], [0.024, 0.028, 14.453], [-1.229, 5.76, 14.604], [-2.019, 3.219, 14.414], [-3.257, 9.068, 14.521], [-3.88, 6.472, 14.658], [-4.63, 3.994, 14.365], [-6.109, 9.911, 14.795], [-6.644, 7.259, 14.57], [-8.632, 10.508, 14.453], [-9.242, 7.971, 14.386], [-0.99, 1.632, 12.63], [2.31, 3.444, 12.63], [-10.228, 9.608, 12.63], [0.33, 6.707, 12.63], [-0.33, 4.169, 12.63], [-5.609, 5.62, 12.63], [-2.31, 7.432, 12.63], [-2.97, 4.894, 12.63], [-8.249, 6.345, 12.63], [-4.949, 8.157, 12.63], [-6.929, 11.42, 12.63], [-7.589, 8.882, 12.63], [0.66, 2.538, 10.729], [0.0, 0.0, 10.729], [-8.578, 10.514, 10.729], [-1.98, 3.263, 10.729], [1.32, 5.076, 10.729], [-3.959, 6.526, 10.729], [-4.619, 3.988, 10.729], [-1.32, 5.801, 10.729], [-6.599, 7.251, 10.729], [-3.299, 9.064, 10.729], [-9.238, 7.976, 10.729], [-5.939, 9.789, 10.729], [2.31, 3.444, 8.819], [-10.228, 9.608, 8.819], [-6.929, 11.42, 8.819], [-0.33, 4.169, 8.819], [-0.99, 1.632, 8.819], [-2.31, 7.432, 8.819], [-2.97, 4.894, 8.819], [0.33, 6.707, 8.819], [-4.949, 8.157, 8.819], [-5.609, 5.62, 8.819], [-7.589, 8.882, 8.819], [-8.249, 6.345, 8.819], [0.0, 0.0, 7.0], [-8.578, 10.514, 7.0], [-9.238, 7.976, 7.0], [1.32, 5.076, 7.0], [0.66, 2.538, 7.0], [-4.619, 3.988, 7.0], [-1.32, 5.801, 7.0], [-1.98, 3.263, 7.0], [-3.299, 9.064, 7.0], [-3.959, 6.526, 7.0], [-5.939, 9.789, 7.0], [-6.599, 7.251, 7.0]]}, "structure_after_dft": {"cell_A": [[3.959, 4.351, 0.0], [-11.878, 8.701, 0.0], [0.0, 0.0, 26.908]], "symbols": ["Sn", "Sn", "S", "S", "Sn", "Sn", "S", "S", "Sn", "Sn", "S", "S", "Sn", "Sn", "S", "S", "Sn", "Sn", "S", "S", "Rh", "Rh", "Rh", "Rh", "Rh", "Rh", "Rh", "Rh", "Rh", "Rh", "Rh", "Rh", "Rh", "Rh", "Rh", "Rh", "Rh", "Rh", "Rh", "Rh", "Rh", "Rh", "Rh", "Rh", "Rh", "Rh", "Rh", "Rh", "Rh", "Rh", "Rh", "Rh", "Rh", "Rh", "Rh", "Rh", "Rh", "Rh", "Rh", "Rh", "Rh", "Rh", "Rh", "Rh", "Rh", "Rh", "Rh", "Rh", "Rh", "Rh", "Rh", "Rh", "Rh", "Rh", "Rh", "Rh", "Rh", "Rh", "Rh", "Rh"], "positions_A": [[-5.453, 13.375, 16.628], [-2.468, 14.519, 19.453], [-4.544, 13.042, 19.046], [-2.476, 15.282, 17.013], [-0.73, 7.77, 16.746], [1.208, 10.22, 19.265], [-0.82, 8.497, 19.15], [1.291, 10.361, 16.568], [-1.015, 12.542, 16.282], [1.212, 14.715, 19.049], [-0.957, 12.411, 18.752], [0.943, 14.705, 16.507], [3.03, 3.516, 16.63], [5.402, 5.79, 20.1], [2.781, 3.477, 19.274], [4.439, 5.714, 17.75], [3.459, 8.039, 16.486], [5.248, 9.928, 19.647], [3.173, 8.528, 19.006], [5.302, 10.724, 17.147], [1.385, 5.066, 15.248], [0.66, 2.538, 14.425], [0.025, 0.02, 14.399], [-1.204, 5.717, 14.656], [-2.01, 3.21, 14.393], [-3.21, 9.042, 14.554], [-3.943, 6.485, 14.614], [-4.613, 3.992, 14.353], [-6.168, 9.975, 14.908], [-6.662, 7.284, 14.536], [-8.659, 10.535, 14.531], [-9.235, 7.953, 14.35], [-0.99, 1.632, 12.633], [2.31, 3.444, 12.633], [-10.228, 9.608, 12.633], [0.33, 6.707, 12.633], [-0.33, 4.169, 12.633], [-5.609, 5.62, 12.633], [-2.31, 7.432, 12.633], [-2.97, 4.894, 12.633], [-8.249, 6.345, 12.633], [-4.949, 8.157, 12.633], [-6.929, 11.42, 12.633], [-7.589, 8.882, 12.633], [0.66, 2.538, 10.733], [0.0, 0.0, 10.733], [-8.578, 10.514, 10.733], [-1.98, 3.263, 10.733], [1.32, 5.076, 10.733], [-3.959, 6.526, 10.733], [-4.619, 3.988, 10.733], [-1.32, 5.801, 10.733], [-6.599, 7.251, 10.733], [-3.299, 9.064, 10.733], [-9.238, 7.976, 10.733], [-5.939, 9.789, 10.733], [2.31, 3.444, 8.828], [-10.228, 9.608, 8.828], [-6.929, 11.42, 8.828], [-0.33, 4.169, 8.828], [-0.99, 1.632, 8.828], [-2.31, 7.432, 8.828], [-2.97, 4.894, 8.828], [0.33, 6.707, 8.828], [-4.949, 8.157, 8.828], [-5.609, 5.62, 8.828], [-7.589, 8.882, 8.828], [-8.249, 6.345, 8.828], [0.0, 0.0, 7.011], [-8.578, 10.514, 7.011], [-9.238, 7.976, 7.011], [1.32, 5.076, 7.011], [0.66, 2.538, 7.011], [-4.619, 3.988, 7.011], [-1.32, 5.801, 7.011], [-1.98, 3.263, 7.011], [-3.299, 9.064, 7.011], [-3.959, 6.526, 7.011], [-5.939, 9.789, 7.011], [-6.599, 7.251, 7.011]]}}, {"contact_thickness": "6 planes", "contact_strains": [0.0232, -0.0219], "area_A2": 86.13, "weight": 0.5, "values": {"electron_barrier_eV": 0.572, "hole_barrier_eV": 1.566, "work_function_of_slab_underside_eV": 5.19, "vacuum_level_change_on_adding_sheet_eV": -1.393, "rigid_work_of_separation_J_per_m2": 2.541, "spacing_between_outer_planes_A": 2.048}, "largest_force_eV_per_A": 0.016, "structure_from_learned_potential": {"cell_A": [[3.959, 4.351, 0.0], [-11.878, 8.701, 0.0], [0.0, 0.0, 28.634]], "symbols": ["Sn", "Sn", "S", "S", "Sn", "Sn", "S", "S", "Sn", "Sn", "S", "S", "Sn", "Sn", "S", "S", "Sn", "Sn", "S", "S", "Rh", "Rh", "Rh", "Rh", "Rh", "Rh", "Rh", "Rh", "Rh", "Rh", "Rh", "Rh", "Rh", "Rh", "Rh", "Rh", "Rh", "Rh", "Rh", "Rh", "Rh", "Rh", "Rh", "Rh", "Rh", "Rh", "Rh", "Rh", "Rh", "Rh", "Rh", "Rh", "Rh", "Rh", "Rh", "Rh", "Rh", "Rh", "Rh", "Rh", "Rh", "Rh", "Rh", "Rh", "Rh", "Rh", "Rh", "Rh", "Rh", "Rh", "Rh", "Rh", "Rh", "Rh", "Rh", "Rh", "Rh", "Rh", "Rh", "Rh", "Rh", "Rh", "Rh", "Rh", "Rh", "Rh", "Rh", "Rh", "Rh", "Rh", "Rh", "Rh"], "positions_A": [[-9.701, 9.585, 18.496], [-7.58, 11.748, 21.634], [-9.517, 9.998, 21.049], [-7.485, 12.086, 19.111], [-5.353, 5.789, 18.396], [-3.242, 7.924, 21.475], [-5.056, 6.133, 20.966], [-3.262, 8.439, 18.899], [-5.374, 10.13, 18.743], [-3.194, 12.031, 21.475], [-5.73, 9.86, 21.299], [-3.679, 12.1, 18.89], [-1.249, 1.235, 18.419], [0.619, 3.174, 21.55], [-1.351, 1.592, 20.947], [0.644, 3.888, 19.039], [-1.378, 5.505, 18.73], [0.66, 7.732, 21.202], [-1.351, 6.033, 21.209], [0.663, 7.926, 18.526], [1.286, 5.033, 16.316], [0.648, 2.582, 17.146], [0.026, 0.034, 16.364], [-1.317, 5.809, 16.269], [-1.945, 3.239, 16.511], [-3.317, 9.074, 16.433], [-3.922, 6.55, 16.356], [-4.606, 3.977, 16.508], [-5.964, 9.778, 16.319], [-6.702, 7.324, 16.725], [-8.566, 10.551, 16.358], [-9.265, 7.977, 16.335], [-0.99, 1.632, 14.534], [2.31, 3.444, 14.534], [-10.228, 9.608, 14.534], [0.33, 6.707, 14.534], [-0.33, 4.169, 14.534], [-5.609, 5.62, 14.534], [-2.31, 7.432, 14.534], [-2.97, 4.894, 14.534], [-8.249, 6.345, 14.534], [-4.949, 8.157, 14.534], [-6.929, 11.42, 14.534], [-7.589, 8.882, 14.534], [0.66, 2.538, 12.636], [0.0, 0.0, 12.636], [-8.578, 10.514, 12.636], [-1.98, 3.263, 12.636], [1.32, 5.076, 12.636], [-3.959, 6.526, 12.636], [-4.619, 3.988, 12.636], [-1.32, 5.801, 12.636], [-6.599, 7.251, 12.636], [-3.299, 9.064, 12.636], [-9.238, 7.976, 12.636], [-5.939, 9.789, 12.636], [2.31, 3.444, 10.723], [-10.228, 9.608, 10.723], [-6.929, 11.42, 10.723], [-0.33, 4.169, 10.723], [-0.99, 1.632, 10.723], [-2.31, 7.432, 10.723], [-2.97, 4.894, 10.723], [0.33, 6.707, 10.723], [-4.949, 8.157, 10.723], [-5.609, 5.62, 10.723], [-7.589, 8.882, 10.723], [-8.249, 6.345, 10.723], [0.0, 0.0, 8.818], [-8.578, 10.514, 8.818], [-9.238, 7.976, 8.818], [1.32, 5.076, 8.818], [0.66, 2.538, 8.818], [-4.619, 3.988, 8.818], [-1.32, 5.801, 8.818], [-1.98, 3.263, 8.818], [-3.299, 9.064, 8.818], [-3.959, 6.526, 8.818], [-5.939, 9.789, 8.818], [-6.599, 7.251, 8.818], [-10.228, 9.608, 7.0], [-6.929, 11.42, 7.0], [-7.589, 8.882, 7.0], [-0.99, 1.632, 7.0], [2.31, 3.444, 7.0], [-2.97, 4.894, 7.0], [0.33, 6.707, 7.0], [-0.33, 4.169, 7.0], [-5.609, 5.62, 7.0], [-2.31, 7.432, 7.0], [-8.249, 6.345, 7.0], [-4.949, 8.157, 7.0]]}, "structure_after_dft": {"cell_A": [[3.959, 4.351, 0.0], [-11.878, 8.701, 0.0], [0.0, 0.0, 28.634]], "symbols": ["Sn", "Sn", "S", "S", "Sn", "Sn", "S", "S", "Sn", "Sn", "S", "S", "Sn", "Sn", "S", "S", "Sn", "Sn", "S", "S", "Rh", "Rh", "Rh", "Rh", "Rh", "Rh", "Rh", "Rh", "Rh", "Rh", "Rh", "Rh", "Rh", "Rh", "Rh", "Rh", "Rh", "Rh", "Rh", "Rh", "Rh", "Rh", "Rh", "Rh", "Rh", "Rh", "Rh", "Rh", "Rh", "Rh", "Rh", "Rh", "Rh", "Rh", "Rh", "Rh", "Rh", "Rh", "Rh", "Rh", "Rh", "Rh", "Rh", "Rh", "Rh", "Rh", "Rh", "Rh", "Rh", "Rh", "Rh", "Rh", "Rh", "Rh", "Rh", "Rh", "Rh", "Rh", "Rh", "Rh", "Rh", "Rh", "Rh", "Rh", "Rh", "Rh", "Rh", "Rh", "Rh", "Rh", "Rh", "Rh"], "positions_A": [[-9.666, 9.576, 18.468], [-7.507, 11.693, 21.798], [-9.45, 10.058, 21.065], [-7.398, 12.156, 19.311], [-5.396, 5.766, 18.314], [-3.224, 7.839, 21.376], [-5.066, 6.076, 20.856], [-3.376, 8.523, 18.867], [-5.478, 10.27, 18.737], [-3.144, 11.995, 21.448], [-5.692, 9.822, 21.297], [-3.694, 12.127, 18.886], [-1.206, 1.263, 18.334], [0.627, 3.14, 21.514], [-1.358, 1.573, 20.876], [0.7, 3.87, 19.0], [-1.414, 5.276, 18.65], [0.627, 7.62, 21.197], [-1.395, 5.924, 21.086], [0.618, 7.846, 18.52], [1.29, 5.04, 16.274], [0.717, 2.562, 17.09], [0.012, -0.008, 16.353], [-1.312, 5.815, 16.255], [-1.901, 3.218, 16.52], [-3.321, 9.058, 16.412], [-3.911, 6.541, 16.344], [-4.651, 3.979, 16.509], [-5.941, 9.773, 16.316], [-6.721, 7.341, 16.73], [-8.536, 10.519, 16.328], [-9.274, 7.984, 16.3], [-0.99, 1.632, 14.523], [2.31, 3.444, 14.523], [-10.228, 9.608, 14.523], [0.33, 6.707, 14.523], [-0.33, 4.169, 14.523], [-5.609, 5.62, 14.523], [-2.31, 7.432, 14.523], [-2.97, 4.894, 14.523], [-8.249, 6.345, 14.523], [-4.949, 8.157, 14.523], [-6.929, 11.42, 14.523], [-7.589, 8.882, 14.523], [0.66, 2.538, 12.641], [0.0, 0.0, 12.641], [-8.578, 10.514, 12.641], [-1.98, 3.263, 12.641], [1.32, 5.076, 12.641], [-3.959, 6.526, 12.641], [-4.619, 3.988, 12.641], [-1.32, 5.801, 12.641], [-6.599, 7.251, 12.641], [-3.299, 9.064, 12.641], [-9.238, 7.976, 12.641], [-5.939, 9.789, 12.641], [2.31, 3.444, 10.733], [-10.228, 9.608, 10.733], [-6.929, 11.42, 10.733], [-0.33, 4.169, 10.733], [-0.99, 1.632, 10.733], [-2.31, 7.432, 10.733], [-2.97, 4.894, 10.733], [0.33, 6.707, 10.733], [-4.949, 8.157, 10.733], [-5.609, 5.62, 10.733], [-7.589, 8.882, 10.733], [-8.249, 6.345, 10.733], [0.0, 0.0, 8.835], [-8.578, 10.514, 8.835], [-9.238, 7.976, 8.835], [1.32, 5.076, 8.835], [0.66, 2.538, 8.835], [-4.619, 3.988, 8.835], [-1.32, 5.801, 8.835], [-1.98, 3.263, 8.835], [-3.299, 9.064, 8.835], [-3.959, 6.526, 8.835], [-5.939, 9.789, 8.835], [-6.599, 7.251, 8.835], [-10.228, 9.608, 7.022], [-6.929, 11.42, 7.022], [-7.589, 8.882, 7.022], [-0.99, 1.632, 7.022], [2.31, 3.444, 7.022], [-2.97, 4.894, 7.022], [0.33, 6.707, 7.022], [-0.33, 4.169, 7.022], [-5.609, 5.62, 7.022], [-2.31, 7.432, 7.022], [-8.249, 6.345, 7.022], [-4.949, 8.157, 7.022]]}}], "notes_on_the_results": {"notes": ["in the first cell, the contact's top atoms have rearranged, by up to 0.67 Å over the learned potential's relaxation and DFT's, while the slab's underside was held flat, so the barriers and the step in the vacuum level include any change that this makes in the contact", "in the second cell, the contact's top atoms have rearranged, by up to 0.64 Å over the learned potential's relaxation and DFT's, while the slab's underside was held flat, so the barriers and the step in the vacuum level include any change that this makes in the contact", "a bond in the sheet has changed by over 10%, so the barriers only say where the free sheet's edges would lie"]}, "run_times": ["starting structure from the learned potential PET-MAD, 2 runs (80 to 92 atoms): 144 to 159 s each on 16 vCPUs (AMD EPYC).", "r²SCAN+rVV10 relaxation in our DFT code, 3 runs (80 to 92 atoms): 439 to 6,034 s each on 16 vCPUs (AMD EPYC, Intel Xeon).", "r²SCAN+rVV10 single point in our DFT code, 2 runs (80 to 92 atoms): 145 to 167 s each on 60 vCPUs (Intel Xeon).", "r²SCAN+rVV10 single points on the whole and its two parts in our DFT code, 2 runs (80 to 92 atoms): 300 to 993 s each on 16 vCPUs (AMD EPYC, Intel Xeon)."]}